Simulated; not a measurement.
{"formula": "CaY2BiO6", "space_group": "R3", "property": "a calculation that gave no result", "of": {"calculation": "magnetocrystalline anisotropy", "settings": {"functional": "r2SCAN", "self-consistent": false}}, "method": {"name": "magnetocrystalline anisotropy, for the crystal as relaxed in r²SCAN", "program": "dft"}, "notes": ["The remaining notes are on the crystal's structure and ground state.", "r²SCAN can choose the wrong magnetic order, or give one to a crystal that really has none."], "caution": "The crystal's structure or ground state is in some doubt; see the notes after the results.", "structure": {"cell": {"a": 5.832, "c": 15.132}, "sites": [["Ca", "3a", 0, 0, 0], ["Y", "3a", 0, 0, 0.2194], ["Y", "3a", 0, 0, 0.7198], ["Bi", "3a", 0, 0, 0.5071], ["O", "9b", 0.0399, 0.3679, 0.7813], ["O", "9b", 0.0571, 0.6802, 0.2772]], "relaxed_in": "r²SCAN", "starting_structure": "a calculated one from the Alexandria database"}, "ground_state": {"method": "r²SCAN", "program": "dft", "energy_above_hull_meV_per_atom": 79, "magnetic_order": "antiferromagnetic", "kind_of_order_is_decided_in_this_method": false}, "notes_on_the_results": {"notes": ["The anisotropy is not settled, since the spins' response to spin–orbit coupling could not be solved in second variation. Self-consistent runs, which don't need that response, weren't made.", "The remaining notes are on the crystal's structure and ground state.", "The magnetic order is undecided, since the lowest states are too close to rank with confidence.", "The gap depends on the order: in r²SCAN and on the same k-points, another state, with a net moment of 1.0 μB per formula unit, has a gap that is 0.35 eV narrower.", "Where a spin is spread over several atoms, as here, the gap in r²SCAN was typically about half of HSE06's in our tests.", "By the formula's charges, its Bi has a partly filled s shell, so in the real crystal those ions may split into two valences, and have no moments. In our tests the lowest forms of BaBiO₃, SrBiO₃ and BiO₂ had two Bi sites and no moments."]}, "run_times": {"this_calculation": ["r²SCAN single point with force-theorem magnetic anisotropy, stopped by an error (20 atoms, 50 k-points, spin-polarised): 60 s on 16 vCPUs (Intel Xeon).", "r²SCAN single point (20 atoms, 50 k-points, spin-polarised): 14 s on 4 vCPUs (AMD EPYC).", "pymatgen, Ewald sums of magnetic dipoles: 1 s on 4 vCPUs (AMD EPYC).", "Together these used 17 vCPU-minutes."]}}